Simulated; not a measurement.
{"step": "SiHCl* → SiCl* + H*", "face": "CsCl-type RuSi(110)", "about": "Part of a network of reactions for the thermal atomic layer deposition of RuSi on itself. The slab was cut from the crystal at rev-vdW-DF2's lattice (a = 2.931 Å), and is 6.3 Å thick, with its lowest 50% of atoms held and Ru and Si outermost. In rev-vdW-DF2 it had the lowest surface energy of 8 endings of 5 low-index faces that aren't polar, each in its smallest cell, at chemical potentials midway between those of the film's equilibria with its two neighbouring solids. In rev-vdW-DF2's tests of this slab with Cl, CO and an adatom, a finer k-mesh than the energies' moved an energy of adsorption by up to 0.03 eV (1.5%), a wider cell (where the site was the same) by 0.02 eV (1.1%), and more held layers by 0.04 eV (2.2%), where the percentages are of those energies' mean size. The film is taken to be this form of the crystal, though it may grow in another, or be amorphous.", "method": "Plane-wave PAW DFT in our DFT code. rev-vdW-DF2 made the structures and vibrations, from starts that learned potentials proposed, and r²SCAN+rVV10, optB88-vdW and RPBE are single points on those structures. optB88-vdW is close kin to rev-vdW-DF2, so their agreement shows little, and RPBE has no dispersion, so it binds large fragments too weakly. A star marks what is adsorbed. Each fragment is alone in its cell on a clean face, where a film that grows is crowded and rough. Energies are electronic, with no zero-point energy unless they say so. The slab is Ru32Si32, with its lowest 32 atoms held, in a cell of 0.97 nm² by 22.5 Å, with a dipole correction. Its k-mesh is 2×2 shifted for structures and 3×3 for energies, which are extrapolated from a Gaussian smearing of 0.2 eV. Each energy had a search for lower electronic states. rev-vdW-DF2's also tested for a magnet, and the other methods have spin only where it found one. Wavenumbers are with the slab held still, so by the reduced mass the stretch of a bond to one of its atoms is too low, by up to about half where that atom is much the lighter. Reactants and products are each at their lowest found, and apart, from runs that aren't among those timed here. Atoms count as bonded within 1.22 times the sum of their covalent radii plus 0.1 Å, and hollows of different stacking aren't told apart.", "search": "The learned potential PET-MAD began 18 scans and 40 guesses with the bonds half made, and refined the lowest, which it also tried at 24 other places. Another learned potential climbed from 32 copies of the lowest tops. DFT tried 3 of the lowest paths, and a lower one may exist. Moves between sites and conformers are taken to be faster than the step. One calculator jumped between all these structures, which is the likely cause of any warning on its trajectory's energy.", "known_errors": ["Against 15 barriers of small molecules on Ru, Rh, Ir and NiAl, derived from measurements (three are those of functionals that match molecular beams, one of them RPBE), the mean absolute error was 0.41 eV (46% of the mean size) in rev-vdW-DF2, 0.50 (55%) in r²SCAN+rVV10, 0.35 (39%) in optB88-vdW and 0.16 (18%) in RPBE. On average rev-vdW-DF2 put the 7 from the gas 0.56 eV (77%) too low, the 5 splittings on the surface 0.29 eV (31%) too low and the 3 recombinations 0.28 eV (22%) too high. In rev-vdW-DF2, 29 differences between them of over 0.2 eV (0.87 on average) were 58% off, and 86% had the right sign. So rev-vdW-DF2 missed our pass mark (0.2 eV and 25%, with differences under 50% off and 85% right in sign). RPBE met it. Trends between faces are barely tested. No measured case had a halogen, a precursor or a large ligand, or was on Mo or a silicide.", "A random 162 steps were searched again on PET-MAD alone, about three times as hard and from another seed. In rev-vdW-DF2 its top was over 0.1 eV lower (about 14% of a typical barrier) in 24, and that much higher in 11. Only 10 of the lower ones were converged saddles that lead to the products, and those were at most 0.5 eV lower.", "As a test of the program alone, VASP made r²SCAN+rVV10 single points on the same structures for 1099 steps of smaller fragments without spin. Its barriers differed from our DFT code's by a mean 0.004 eV (0.6% of their mean size), and by at most 0.03."], "outcome": "The top is a saddle that was converged on DFT's forces, with a negative curvature along its mode. DFT relaxations from its two sides gave the structures before and after it. Those could stop at 0.05 eV/Å, so either may be a shelf and no true minimum.", "top_above_the_reactants_eV": {"optB88-vdW": 0.44, "RPBE": 0.37}, "reaction_energy_eV": {"rev-vdW-DF2": 0.0, "r²SCAN+rVV10": -0.04, "optB88-vdW": 0.09, "RPBE": 0.02, "range": "0.13 eV, of values near zero (0.13 eV without RPBE)", "signs": "differ"}, "rates": {"about": "By transition-state theory, at kT/h over the highest in free energy of the top and the two sides, with no tunnelling, diffusion or count of equivalent paths. Where two fragments meet, a constant is per site, and is to be multiplied by both coverages. The adsorbate's atoms vibrate harmonically on a rigid slab, with imaginary modes and those under 50 cm⁻¹ raised to that, which understates the entropy of what is loosely bound.", "°C": [200, 300, 400], "forward": {"rev-vdW-DF2_zero_point_change_to_the_top_eV": -0.09, "rev-vdW-DF2_prefactor_over_the_top_at_300_°C_per_s": "1.2e+13", "log10_rate_constant_per_s": {"rev-vdW-DF2": [10.5, 11.0, 11.3], "r²SCAN+rVV10": [10.4, 10.9, 11.3], "optB88-vdW": [9.3, 10.0, 10.5], "RPBE": [10.0, 10.6, 11.0], "range": [1.2, 1.0, 0.8], "range_without_RPBE": [1.2, 1.0, 0.8]}}, "backward": {"rev-vdW-DF2_zero_point_change_to_the_top_eV": -0.05, "rev-vdW-DF2_prefactor_over_the_top_at_300_°C_per_s": "8.2e+12", "log10_rate_constant_per_s": {"rev-vdW-DF2": [9.9, 10.5, 10.9], "r²SCAN+rVV10": [9.4, 10.0, 10.5], "optB88-vdW": [9.7, 10.3, 10.7], "RPBE": [9.6, 10.2, 10.7], "range": [0.5, 0.5, 0.4], "range_without_RPBE": [0.5, 0.5, 0.4]}}}, "in_rev-vdW-DF2": {"apart": {"SiHCl*": "Si to 2 Ru and 1 Si", "H*": "H to 1 Ru", "SiCl*": "Si to 2 Ru and 2 Si"}, "along_the_path": {"before": {"eV_against_the_top_on_the_structures_mesh": -0.21, "parting_Si1–H2_Å": 1.81, "bonded": "Si to 2 Ru and 1 Si; H to 1 Ru"}, "top": {"eV_against_the_top_on_the_structures_mesh": 0.0, "parting_Si1–H2_Å": 3.38, "bonded": "Si to 2 Ru and 2 Si; H to 1 Ru"}, "after": {"eV_against_the_top_on_the_structures_mesh": -0.27, "parting_Si1–H2_Å": 4.49, "bonded": "Si to 2 Ru and 2 Si; H to 1 Ru"}}, "at_the_top": {"bonds_to_the_slab_Å": {"Si1–Ru(s)": [2.28, 2.31], "Si1–Si(s)": [2.76, 2.83], "H2–Ru(s)": [1.7]}, "own_bonds_Å": {"Si1–Cl3": 2.06}, "bader_charge_e": 0.3, "bader_charges_e": {"Si1": 1.16, "H2": -0.15, "Cl3": -0.71}, "work_function_eV": {"clean": 5.14, "with_it": 5.07}, "d_band_centre_of_the_bonded_atoms_when_clean_eV": -1.33, "largest_move_of_a_slab_atom_Å": 0.14, "wavenumbers_cm-1": "464i 20 60 138 211 264 275 591 1540", "structure_Å": "Si1 0.00 0.00 1.72; H2 1.98 2.69 1.23; Cl3 -0.03 0.14 3.78; Si(s) -1.65 1.32 -0.05; Si(s) 1.87 -1.18 -0.05; Ru(s) 0.93 1.20 -0.02; Ru(s) -0.76 -1.18 -0.08; Ru(s) 2.58 3.57 -0.10"}}, "run_times": ["a search for a fragment's poses with the learned potential PET-MAD (67 atoms): 128 s on 16 vCPUs (Intel Xeon).", "a search for a step's saddles with the learned potential PET-MAD (67 atoms): 881 s on 16 vCPUs (AMD EPYC).", "rev-vdW-DF2 search for a saddle and its ends in our DFT code, with the learned potential PET-MAD choosing the steps, 2 runs (67 atoms): 404 to 1,198 s each on 16 vCPUs (AMD EPYC).", "rev-vdW-DF2 relaxation of a slab in our DFT code (64 atoms): 22 s on 16 vCPUs (AMD EPYC).", "rev-vdW-DF2 single point on a slab in our DFT code, with a search for lower electronic states, 3 runs (64 to 67 atoms): 13 to 208 s each on 16 vCPUs (AMD EPYC).", "r²SCAN+rVV10 single point on a slab in our DFT code, with a search for lower electronic states, 2 runs (64 to 67 atoms): 57 to 106 s each on 16 vCPUs (AMD EPYC).", "optB88-vdW single point on a slab in our DFT code, with a search for lower electronic states, 2 runs (64 to 67 atoms): 25 to 44 s each on 16 vCPUs (AMD EPYC).", "RPBE single point on a slab in our DFT code, with a search for lower electronic states, 2 runs (64 to 67 atoms): 15 to 28 s each on 16 vCPUs (AMD EPYC).", "searches for saddles and their ends with a learned potential, and not DFT (67 atoms): 16 s on one shared H100.", "rev-vdW-DF2 force constants of an adsorbate by finite differences in our DFT code (67 atoms): 206 s on 16 vCPUs (AMD EPYC)."]}